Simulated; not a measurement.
{"material": "amorphous Sc₀.₈Nb₀.₂O₁.₂₄N₀.₃₁ on 4H-SiC", "family": "amorphous insulators on GaN and silicon carbide", "design": {"channel": "4H-SiC", "host": "Sc", "guest": "Nb", "share": 0.2, "nitrogen": 0.2}, "what": "one periodic stack of amorphous Sc₀.₈Nb₀.₂O₁.₂₄N₀.₃₁ and 4H-SiC(0001), with two interfaces", "formula": "Nb8Sc32C120H24N14O59Si120", "method": "Quenched from the melt with the learned potential PET-MAD, and partly relaxed in r²SCAN with the channel's inner planes held. The barriers use this stack's line-up, HSE06 edges for the channel, and dielectric-dependent PBE0 edges for the vibrating glass. The channel is two mirrored halves, whose backs are capped with hydrogen and face each other across a gap.", "check_against_measurements": {"summary": "Barriers for holes were compared with 18 photoemission values from three groups, mostly of simple oxides on GaN. A change of insulator within one group's values was 0.63 eV off, against 1.03 eV for predicting no change, but among the metal oxides alone it was hardly better than predicting no change. Barriers for electrons failed the same check (1.6 eV off, no better than no change), and oxynitrides, the interface's own dipole and the other properties are unchecked.", "properties": {"barrier for holes": {"bar": "missed, with an error in a change of 0.63 eV, where 0.5 was allowed and predicting no change gives 1.03", "least_change_taken_as_resolved": "0.65 eV"}}, "failed": {"barrier for electrons": "an error in a change of 1.63 eV, against a bar of 0.50 and 1.60 for predicting no change"}}, "known_limit": "Against 12 measured cases on GaN and SiC, ten of this method's conduction edges were within about 0.8 eV, as often high as low. MgO's was about 3 eV too low, and that of an oxide of Al and Ti 1.5 eV too high. So a change in the barrier for electrons between insulators was no better than predicting none.", "caveats": ["By our own rule, a cell is partly crystallised if its cations' strongest Bragg peak is over half a perfect crystal's. Glassy ones have 0.15 to 0.4 of it, and some lie between.", "The hybrid's gaps of these glasses can miss those of real films by about 2 eV either way. Silica's is 9.9 eV against a measured 8.9 (Afanas'ev and Stesmans, 2000), and MgO's barriers on GaN are 2.3 eV for holes and 0.1 for electrons, against a measured 1.2 and 2.8 (Supardan and colleagues, 2019)."], "quench_ps": 13.8, "partly_crystallised": false, "strongest_bragg_peak_of_the_cations": 0.346, "barriers_ev": {"electrons": -0.205, "holes": 1.596}, "r2scan_gap_at_one_k_point_ev": 1.877, "largest_force_left_ev_angstrom": 0.149, "structure_from_learned_potential": {"lattice_angstrom": [[9.228, 5.328, 0.0], [-9.228, 5.328, 0.0], [0.0, 0.0, 43.777]], "sites_fractional": [["Si", 0.9987, 0.502, 0.6274], ["Si", 0.1653, 0.8356, 0.6258], ["Si", 0.0016, 0.006, 0.6257], ["Si", 0.1632, 0.3355, 0.6272], ["Si", 0.3348, 0.6731, 0.6266], ["Si", 0.3318, 0.1714, 0.6251], ["Si", 0.5001, 0.5014, 0.6266], ["Si", 0.6636, 0.8359, 0.6257], ["Si", 0.5001, 0.0056, 0.6259], ["Si", 0.6679, 0.3378, 0.6256], ["Si", 0.8314, 0.6701, 0.6266], ["Si", 0.8338, 0.1702, 0.6277], ["C", 0.1664, 0.6688, 0.6122], ["C", 0.332, 0.0038, 0.6122], ["C", 0.1667, 0.1721, 0.6114], ["C", 0.3322, 0.5027, 0.6135], ["C", 0.4991, 0.8376, 0.6113], ["C", 0.4997, 0.3355, 0.6115], ["C", 0.6644, 0.6691, 0.6117], ["C", 0.8324, 0.0025, 0.6126], ["C", 0.6679, 0.1704, 0.6122], ["C", 0.8341, 0.5041, 0.6118], ["C", 0.9995, 0.8371, 0.6118], ["C", 0.9994, 0.3361, 0.6122], ["Si", 0.1664, 0.6667, 0.5688], ["Si", 0.333, 0.0006, 0.5686], ["Si", 0.1665, 0.1678, 0.5684], ["Si", 0.3328, 0.5004, 0.5692], ["Si", 0.4997, 0.8339, 0.5684], ["Si", 0.5001, 0.3338, 0.5684], ["Si", 0.6662, 0.6669, 0.5686], ["Si", 0.833, 0.0004, 0.5689], ["Si", 0.6673, 0.1674, 0.5688], ["Si", 0.8337, 0.5007, 0.5688], ["Si", 0.9997, 0.8338, 0.5687], ["Si", 0.9998, 0.3338, 0.569], ["C", 0.1667, 0.5, 0.5542], ["C", 0.3333, 0.8333, 0.5542], ["C", 0.1667, 1.0, 0.5542], ["C", 0.3333, 0.3333, 0.5542], ["C", 0.5, 0.6667, 0.5542], ["C", 0.5, 0.1667, 0.5542], ["C", 0.6667, 0.5, 0.5542], ["C", 0.8333, 0.8333, 0.5542], ["C", 0.6667, 1.0, 0.5542], ["C", 0.8333, 0.3333, 0.5542], ["C", 0.0, 0.6667, 0.5542], ["C", 0.0, 0.1667, 0.5542], ["Si", 0.1667, 0.5, 0.511], ["Si", 0.3333, 0.8333, 0.511], ["Si", 0.1667, 1.0, 0.511], ["Si", 0.3333, 0.3333, 0.511], ["Si", 0.5, 0.6667, 0.511], ["Si", 0.5, 0.1667, 0.511], ["Si", 0.6667, 0.5, 0.511], ["Si", 0.8333, 0.8333, 0.511], ["Si", 0.6667, 1.0, 0.511], ["Si", 0.8333, 0.3333, 0.511], ["Si", 0.0, 0.6667, 0.511], ["Si", 0.0, 0.1667, 0.511], ["C", 0.1667, 0.6667, 0.4966], ["C", 0.3333, 0.0, 0.4966], ["C", 0.1667, 0.1667, 0.4966], ["C", 0.3333, 0.5, 0.4966], ["C", 0.5, 0.8333, 0.4966], ["C", 0.5, 0.3333, 0.4966], ["C", 0.6667, 0.6667, 0.4966], ["C", 0.8333, 0.0, 0.4966], ["C", 0.6667, 0.1667, 0.4966], ["C", 0.8333, 0.5, 0.4966], ["C", 0.0, 0.8333, 0.4966], ["C", 0.0, 0.3333, 0.4966], ["Si", 0.1667, 0.6667, 0.4534], ["Si", 0.3333, 0.0, 0.4534], ["Si", 0.1667, 0.1667, 0.4534], ["Si", 0.3333, 0.5, 0.4534], ["Si", 0.5, 0.8333, 0.4534], ["Si", 0.5, 0.3333, 0.4534], ["Si", 0.6667, 0.6667, 0.4534], ["Si", 0.8333, 0.0, 0.4534], ["Si", 0.6667, 0.1667, 0.4534], ["Si", 0.8333, 0.5, 0.4534], ["Si", 0.0, 0.8333, 0.4534], ["Si", 0.0, 0.3333, 0.4534], ["C", 1.0, 0.5, 0.4392], ["C", 0.1667, 0.8333, 0.4392], ["C", 0.0, 0.0, 0.4392], ["C", 0.1667, 0.3333, 0.4392], ["C", 0.3333, 0.6667, 0.4392], ["C", 0.3333, 0.1667, 0.4392], ["C", 0.5, 0.5, 0.4392], ["C", 0.6667, 0.8333, 0.4392], ["C", 0.5, 1.0, 0.4392], ["C", 0.6667, 0.3333, 0.4392], ["C", 0.8333, 0.6667, 0.4392], ["C", 0.8333, 0.1667, 0.4392], ["Si", 1.0, 0.5, 0.3959], ["Si", 0.1667, 0.8333, 0.3959], ["Si", 0.0, 0.0, 0.3959], ["Si", 0.1667, 0.3333, 0.3959], ["Si", 0.3333, 0.6667, 0.3959], ["Si", 0.3333, 0.1667, 0.3959], ["Si", 0.5, 0.5, 0.3959], ["Si", 0.6667, 0.8333, 0.3959], ["Si", 0.5, 1.0, 0.3959], ["Si", 0.6667, 0.3333, 0.3959], ["Si", 0.8333, 0.6667, 0.3959], ["Si", 0.8333, 0.1667, 0.3959], ["C", 0.1667, 0.6667, 0.3815], ["C", 0.3333, 0.0, 0.3815], ["C", 0.1667, 0.1667, 0.3815], ["C", 0.3333, 0.5, 0.3815], ["C", 0.5, 0.8333, 0.3815], ["C", 0.5, 0.3333, 0.3815], ["C", 0.6667, 0.6667, 0.3815], ["C", 0.8333, 0.0, 0.3815], ["C", 0.6667, 0.1667, 0.3815], ["C", 0.8333, 0.5, 0.3815], ["C", 0.0, 0.8333, 0.3815], ["C", 0.0, 0.3333, 0.3815], ["H", 0.1667, 0.6667, 0.3571], ["H", 0.3333, 0.0, 0.3571], ["H", 0.1667, 0.1667, 0.3571], ["H", 0.3333, 0.5, 0.3571], ["H", 0.5, 0.8333, 0.3571], ["H", 0.5, 0.3333, 0.3571], ["H", 0.6667, 0.6667, 0.3571], ["H", 0.8333, 0.0, 0.3571], ["H", 0.6667, 0.1667, 0.3571], ["H", 0.8333, 0.5, 0.3571], ["H", 0.0, 0.8333, 0.3571], ["H", 0.0, 0.3333, 0.3571], ["Si", 0.9968, 0.4999, 0.9995], ["Si", 0.1642, 0.8361, 0.9999], ["Si", 0.0023, 0.0056, 0.9999], ["Si", 0.1723, 0.3398, 0.9992], ["Si", 0.3355, 0.6688, 0.0006], ["Si", 0.3345, 0.1699, 0.9992], ["Si", 0.4992, 0.5033, 0.9996], ["Si", 0.6672, 0.8353, 0.9986], ["Si", 0.4952, 0.9999, 0.0006], ["Si", 0.6692, 0.3385, 0.0017], ["Si", 0.8361, 0.6725, 0.9994], ["Si", 0.8338, 0.1663, 0.9999], ["C", 0.1658, 0.6676, 0.0133], ["C", 0.3312, 0.0017, 0.0145], ["C", 0.1689, 0.1712, 0.0141], ["C", 0.3354, 0.5036, 0.015], ["C", 0.5014, 0.8358, 0.0143], ["C", 0.5007, 0.3371, 0.0142], ["C", 0.667, 0.6691, 0.0135], ["C", 0.8331, 0.0004, 0.0142], ["C", 0.6661, 0.1675, 0.014], ["C", 0.8352, 0.5051, 0.0148], ["C", 0.0004, 0.8376, 0.0145], ["C", 0.0006, 0.3348, 0.0135], ["Si", 0.1663, 0.6666, 0.0571], ["Si", 0.3327, 0.0003, 0.0575], ["Si", 0.1671, 0.1675, 0.0572], ["Si", 0.3338, 0.5004, 0.0577], ["Si", 0.5006, 0.8337, 0.0574], ["Si", 0.4998, 0.3341, 0.0574], ["Si", 0.6667, 0.6672, 0.057], ["Si", 0.8331, 0.9997, 0.0573], ["Si", 0.6666, 0.1665, 0.0574], ["Si", 0.8339, 0.5013, 0.0577], ["Si", 0.0, 0.8342, 0.0574], ["Si", 0.0002, 0.3335, 0.0571], ["C", 0.1667, 0.5, 0.0718], ["C", 0.3333, 0.8333, 0.0718], ["C", 0.1667, 1.0, 0.0718], ["C", 0.3333, 0.3333, 0.0718], ["C", 0.5, 0.6667, 0.0718], ["C", 0.5, 0.1667, 0.0718], ["C", 0.6667, 0.5, 0.0718], ["C", 0.8333, 0.8333, 0.0718], ["C", 0.6667, 1.0, 0.0718], ["C", 0.8333, 0.3333, 0.0718], ["C", 0.0, 0.6667, 0.0718], ["C", 0.0, 0.1667, 0.0718], ["Si", 0.1667, 0.5, 0.115], ["Si", 0.3333, 0.8333, 0.115], ["Si", 0.1667, 1.0, 0.115], ["Si", 0.3333, 0.3333, 0.115], ["Si", 0.5, 0.6667, 0.115], ["Si", 0.5, 0.1667, 0.115], ["Si", 0.6667, 0.5, 0.115], ["Si", 0.8333, 0.8333, 0.115], ["Si", 0.6667, 1.0, 0.115], ["Si", 0.8333, 0.3333, 0.115], ["Si", 0.0, 0.6667, 0.115], ["Si", 0.0, 0.1667, 0.115], ["C", 0.1667, 0.6667, 0.1294], ["C", 0.3333, 0.0, 0.1294], ["C", 0.1667, 0.1667, 0.1294], ["C", 0.3333, 0.5, 0.1294], ["C", 0.5, 0.8333, 0.1294], ["C", 0.5, 0.3333, 0.1294], ["C", 0.6667, 0.6667, 0.1294], ["C", 0.8333, 0.0, 0.1294], ["C", 0.6667, 0.1667, 0.1294], ["C", 0.8333, 0.5, 0.1294], ["C", 0.0, 0.8333, 0.1294], ["C", 0.0, 0.3333, 0.1294], ["Si", 0.1667, 0.6667, 0.1726], ["Si", 0.3333, 0.0, 0.1726], ["Si", 0.1667, 0.1667, 0.1726], ["Si", 0.3333, 0.5, 0.1726], ["Si", 0.5, 0.8333, 0.1726], ["Si", 0.5, 0.3333, 0.1726], ["Si", 0.6667, 0.6667, 0.1726], ["Si", 0.8333, 0.0, 0.1726], ["Si", 0.6667, 0.1667, 0.1726], ["Si", 0.8333, 0.5, 0.1726], ["Si", 0.0, 0.8333, 0.1726], ["Si", 0.0, 0.3333, 0.1726], ["C", 1.0, 0.5, 0.1868], ["C", 0.1667, 0.8333, 0.1868], ["C", 0.0, 0.0, 0.1868], ["C", 0.1667, 0.3333, 0.1868], ["C", 0.3333, 0.6667, 0.1868], ["C", 0.3333, 0.1667, 0.1868], ["C", 0.5, 0.5, 0.1868], ["C", 0.6667, 0.8333, 0.1868], ["C", 0.5, 1.0, 0.1868], ["C", 0.6667, 0.3333, 0.1868], ["C", 0.8333, 0.6667, 0.1868], ["C", 0.8333, 0.1667, 0.1868], ["Si", 1.0, 0.5, 0.2301], ["Si", 0.1667, 0.8333, 0.2301], ["Si", 0.0, 0.0, 0.2301], ["Si", 0.1667, 0.3333, 0.2301], ["Si", 0.3333, 0.6667, 0.2301], ["Si", 0.3333, 0.1667, 0.2301], ["Si", 0.5, 0.5, 0.2301], ["Si", 0.6667, 0.8333, 0.2301], ["Si", 0.5, 1.0, 0.2301], ["Si", 0.6667, 0.3333, 0.2301], ["Si", 0.8333, 0.6667, 0.2301], ["Si", 0.8333, 0.1667, 0.2301], ["C", 0.1667, 0.6667, 0.2445], ["C", 0.3333, 0.0, 0.2445], ["C", 0.1667, 0.1667, 0.2445], ["C", 0.3333, 0.5, 0.2445], ["C", 0.5, 0.8333, 0.2445], ["C", 0.5, 0.3333, 0.2445], ["C", 0.6667, 0.6667, 0.2445], ["C", 0.8333, 0.0, 0.2445], ["C", 0.6667, 0.1667, 0.2445], ["C", 0.8333, 0.5, 0.2445], ["C", 0.0, 0.8333, 0.2445], ["C", 0.0, 0.3333, 0.2445], ["H", 0.1667, 0.6667, 0.2689], ["H", 0.3333, 0.0, 0.2689], ["H", 0.1667, 0.1667, 0.2689], ["H", 0.3333, 0.5, 0.2689], ["H", 0.5, 0.8333, 0.2689], ["H", 0.5, 0.3333, 0.2689], ["H", 0.6667, 0.6667, 0.2689], ["H", 0.8333, 0.0, 0.2689], ["H", 0.6667, 0.1667, 0.2689], ["H", 0.8333, 0.5, 0.2689], ["H", 0.0, 0.8333, 0.2689], ["H", 0.0, 0.3333, 0.2689], ["O", 0.8318, 0.1557, 0.9622], ["Sc", 0.5283, 0.4996, 0.7519], ["Sc", 0.6921, 0.8275, 0.804], ["O", 0.3419, 0.6707, 0.963], ["Sc", 0.029, 0.5662, 0.8188], ["O", 0.053, 0.0361, 0.8387], ["Sc", 0.043, 0.8967, 0.9289], ["N", 0.322, 0.9929, 0.8312], ["O", 0.8442, 0.177, 0.6647], ["O", 0.8728, 0.9416, 0.7755], ["N", 0.9294, 0.5287, 0.8948], ["O", 0.9101, 0.5804, 0.7769], ["O", 0.6652, 0.8372, 0.9605], ["Nb", 0.6569, 0.1611, 0.7411], ["Sc", 0.2965, 0.8144, 0.9331], ["O", 0.2365, 0.6186, 0.9121], ["O", 0.5058, 0.4959, 0.664], ["O", 0.9259, 0.1943, 0.8544], ["Nb", 0.832, 0.4042, 0.9297], ["N", 0.4975, 0.0712, 0.7788], ["O", 0.9305, 0.3022, 0.9117], ["Sc", 0.1905, 0.2835, 0.7627], ["N", 0.6576, 0.9968, 0.7248], ["Nb", 0.8431, 0.6252, 0.8731], ["N", 0.2074, 0.8958, 0.901], ["N", 0.3327, 0.3188, 0.7207], ["O", 0.0277, 0.1863, 0.7238], ["O", 0.6673, 0.2065, 0.9169], ["O", 0.3496, 0.4899, 0.7736], ["Sc", 0.4127, 0.2097, 0.8079], ["O", 0.0787, 0.2762, 0.7998], ["O", 0.1097, 0.8536, 0.7704], ["Sc", 0.0897, 0.4657, 0.8862], ["O", 0.4153, 0.7657, 0.843], ["N", 0.415, 0.2067, 0.8887], ["O", 0.2541, 0.1449, 0.779], ["O", 0.1596, 0.8302, 0.6635], ["Sc", 0.1114, 0.9137, 0.8164], ["O", 0.1519, 0.322, 0.6657], ["Nb", 0.1901, 0.1913, 0.6946], ["O", 0.8385, 0.3835, 0.8212], ["N", 0.4967, 0.6006, 0.9027], ["Nb", 0.8427, 0.0108, 0.737], ["O", 0.6541, 0.5031, 0.7165], ["O", 0.6674, 0.4637, 0.914], ["O", 0.4707, 0.9164, 0.9041], ["O", 0.9729, 0.4893, 0.9618], ["O", 0.2092, 0.3683, 0.8994], ["O", 0.4894, 0.1609, 0.7217], ["Sc", 0.5069, 0.2556, 0.9327], ["O", 0.5625, 0.3702, 0.7829], ["Sc", 0.3625, 0.6682, 0.7487], ["Sc", 0.7375, 0.5066, 0.8057], ["Sc", 0.328, 0.5873, 0.8152], ["N", 0.9627, 0.7057, 0.8368], ["Sc", 0.3034, 0.0095, 0.7459], ["O", 0.6987, 0.6562, 0.7808], ["O", 0.4826, 0.9878, 0.9629], ["O", 0.3293, 0.1878, 0.6636], ["O", 0.4998, 0.0065, 0.6631], ["O", 0.495, 0.5133, 0.9615], ["O", 0.9903, 0.6873, 0.7168], ["O", 0.1584, 0.8373, 0.9625], ["Sc", 0.8291, 0.5084, 0.6909], ["O", 0.4883, 0.7796, 0.7882], ["O", 0.3139, 0.819, 0.7271], ["N", 0.19, 0.3582, 0.9604], ["Sc", 0.976, 0.3275, 0.693], ["Sc", 0.0, 0.8491, 0.6871], ["Sc", 0.1717, 0.6716, 0.6889], ["Nb", 0.3249, 0.5148, 0.9321], ["Sc", 0.8688, 0.2189, 0.8087], ["O", 0.8001, 0.327, 0.7173], ["O", 0.6782, 0.3476, 0.9644], ["Sc", 0.5453, 0.793, 0.8782], ["O", 0.1482, 0.4914, 0.8423], ["N", 0.9992, 0.5002, 0.667], ["Sc", 0.8911, 0.7623, 0.7562], ["O", 0.0084, 0.0173, 0.9626], ["O", 0.3413, 0.6918, 0.6646], ["Sc", 0.5063, 0.3202, 0.6916], ["O", 0.3478, 0.1752, 0.9623], ["O", 0.0444, 0.0629, 0.9044], ["N", 0.8377, 0.8526, 0.7183], ["O", 0.7056, 0.8078, 0.8481], ["Sc", 0.4772, 0.4181, 0.8753], ["O", 0.0216, 0.021, 0.6631], ["O", 0.6624, 0.4991, 0.8499], ["Sc", 0.1352, 0.2502, 0.8426], ["Sc", 0.0893, 0.6535, 0.7528], ["Sc", 0.5094, 0.871, 0.6896], ["Sc", 0.0316, 0.196, 0.9339], ["Sc", 0.7528, 0.166, 0.8778], ["O", 0.8227, 0.1872, 0.7645], ["Sc", 0.6778, 0.6513, 0.9333], ["O", 0.2, 0.6362, 0.7889], ["O", 0.3552, 0.3607, 0.8359], ["O", 0.6454, 0.8292, 0.6636], ["Sc", 0.8933, 0.9582, 0.8725], ["O", 0.6953, 0.0161, 0.812], ["O", 0.5127, 0.6681, 0.7238], ["Nb", 0.4893, 0.9565, 0.8136], ["O", 0.6661, 0.3462, 0.6631], ["O", 0.737, 0.9857, 0.8967], ["N", 0.8272, 0.6756, 0.6654], ["O", 0.1502, 0.5324, 0.7257], ["Nb", 0.37, 0.0173, 0.8773], ["N", 0.8546, 0.7717, 0.8996], ["O", 0.8413, 0.6835, 0.9621], ["Sc", 0.6534, 0.6717, 0.6896], ["O", 0.5727, 0.0765, 0.8523], ["O", 0.162, 0.017, 0.7147], ["Sc", 0.6505, 0.0046, 0.938]]}, "structure_after_r2scan": {"lattice_angstrom": [[9.228, 5.328, 0.0], [-9.228, 5.328, 0.0], [0.0, 0.0, 43.777]], "sites_fractional": [["Si", 0.9975, 0.4965, 0.6272], ["Si", 0.1646, 0.8308, 0.6257], ["Si", 0.0004, 0.0009, 0.6255], ["Si", 0.1624, 0.3303, 0.6271], ["Si", 0.3339, 0.6688, 0.6263], ["Si", 0.3309, 0.1664, 0.6246], ["Si", 0.4986, 0.4961, 0.6266], ["Si", 0.6621, 0.831, 0.626], ["Si", 0.4995, 0.0016, 0.6256], ["Si", 0.6664, 0.3326, 0.6251], ["Si", 0.8297, 0.6648, 0.6265], ["Si", 0.8327, 0.1654, 0.6274], ["C", 0.1654, 0.6646, 0.6121], ["C", 0.331, 0.9994, 0.612], ["C", 0.1656, 0.1676, 0.6113], ["C", 0.3313, 0.4987, 0.6136], ["C", 0.4985, 0.8339, 0.6113], ["C", 0.4986, 0.3312, 0.6112], ["C", 0.6631, 0.6649, 0.6118], ["C", 0.8313, 0.9979, 0.6127], ["C", 0.6671, 0.1664, 0.6118], ["C", 0.833, 0.4995, 0.6117], ["C", 0.9986, 0.8327, 0.6118], ["C", 0.9988, 0.3316, 0.6121], ["Si", 0.1662, 0.6659, 0.5688], ["Si", 0.3328, 0.9998, 0.5685], ["Si", 0.1664, 0.1671, 0.5683], ["Si", 0.3327, 0.4997, 0.5692], ["Si", 0.4997, 0.8333, 0.5684], ["Si", 0.4999, 0.3331, 0.5683], ["Si", 0.666, 0.6663, 0.5687], ["Si", 0.8327, 0.9995, 0.569], ["Si", 0.6672, 0.1667, 0.5687], ["Si", 0.8336, 0.5, 0.5687], ["Si", 0.9995, 0.8329, 0.5687], ["Si", 0.9998, 0.3331, 0.5689], ["C", 0.1667, 0.5, 0.5542], ["C", 0.3333, 0.8333, 0.5542], ["C", 0.1667, 1.0, 0.5542], ["C", 0.3333, 0.3333, 0.5542], ["C", 0.5, 0.6667, 0.5542], ["C", 0.5, 0.1667, 0.5542], ["C", 0.6667, 0.5, 0.5542], ["C", 0.8333, 0.8333, 0.5542], ["C", 0.6667, 1.0, 0.5542], ["C", 0.8333, 0.3333, 0.5542], ["C", 0.0, 0.6667, 0.5542], ["C", 0.0, 0.1667, 0.5542], ["Si", 0.1667, 0.5, 0.511], ["Si", 0.3333, 0.8333, 0.511], ["Si", 0.1667, 1.0, 0.511], ["Si", 0.3333, 0.3333, 0.511], ["Si", 0.5, 0.6667, 0.511], ["Si", 0.5, 0.1667, 0.511], ["Si", 0.6667, 0.5, 0.511], ["Si", 0.8333, 0.8333, 0.511], ["Si", 0.6667, 1.0, 0.511], ["Si", 0.8333, 0.3333, 0.511], ["Si", 0.0, 0.6667, 0.511], ["Si", 0.0, 0.1667, 0.511], ["C", 0.1667, 0.6667, 0.4966], ["C", 0.3333, 0.0, 0.4966], ["C", 0.1667, 0.1667, 0.4966], ["C", 0.3333, 0.5, 0.4966], ["C", 0.5, 0.8333, 0.4966], ["C", 0.5, 0.3333, 0.4966], ["C", 0.6667, 0.6667, 0.4966], ["C", 0.8333, 0.0, 0.4966], ["C", 0.6667, 0.1667, 0.4966], ["C", 0.8333, 0.5, 0.4966], ["C", 0.0, 0.8333, 0.4966], ["C", 0.0, 0.3333, 0.4966], ["Si", 0.1667, 0.6667, 0.4534], ["Si", 0.3333, 0.0, 0.4534], ["Si", 0.1667, 0.1667, 0.4534], ["Si", 0.3333, 0.5, 0.4534], ["Si", 0.5, 0.8333, 0.4534], ["Si", 0.5, 0.3333, 0.4534], ["Si", 0.6667, 0.6667, 0.4534], ["Si", 0.8333, 0.0, 0.4534], ["Si", 0.6667, 0.1667, 0.4534], ["Si", 0.8333, 0.5, 0.4534], ["Si", 0.0, 0.8333, 0.4534], ["Si", 0.0, 0.3333, 0.4534], ["C", 1.0, 0.5, 0.4392], ["C", 0.1667, 0.8333, 0.4392], ["C", 0.0, 0.0, 0.4392], ["C", 0.1667, 0.3333, 0.4392], ["C", 0.3333, 0.6667, 0.4392], ["C", 0.3333, 0.1667, 0.4392], ["C", 0.5, 0.5, 0.4392], ["C", 0.6667, 0.8333, 0.4392], ["C", 0.5, 1.0, 0.4392], ["C", 0.6667, 0.3333, 0.4392], ["C", 0.8333, 0.6667, 0.4392], ["C", 0.8333, 0.1667, 0.4392], ["Si", 1.0, 0.5, 0.3959], ["Si", 0.1667, 0.8333, 0.3959], ["Si", 0.0, 0.0, 0.3959], ["Si", 0.1667, 0.3333, 0.3959], ["Si", 0.3333, 0.6667, 0.3959], ["Si", 0.3333, 0.1667, 0.3959], ["Si", 0.5, 0.5, 0.3959], ["Si", 0.6667, 0.8333, 0.3959], ["Si", 0.5, 1.0, 0.3959], ["Si", 0.6667, 0.3333, 0.3959], ["Si", 0.8333, 0.6667, 0.3959], ["Si", 0.8333, 0.1667, 0.3959], ["C", 0.1667, 0.6667, 0.3815], ["C", 0.3333, 0.0, 0.3815], ["C", 0.1667, 0.1667, 0.3815], ["C", 0.3333, 0.5, 0.3815], ["C", 0.5, 0.8333, 0.3815], ["C", 0.5, 0.3333, 0.3815], ["C", 0.6667, 0.6667, 0.3815], ["C", 0.8333, 0.0, 0.3815], ["C", 0.6667, 0.1667, 0.3815], ["C", 0.8333, 0.5, 0.3815], ["C", 0.0, 0.8333, 0.3815], ["C", 0.0, 0.3333, 0.3815], ["H", 0.1667, 0.6667, 0.3571], ["H", 0.3333, 0.0, 0.3571], ["H", 0.1667, 0.1667, 0.3571], ["H", 0.3333, 0.5, 0.3571], ["H", 0.5, 0.8333, 0.3571], ["H", 0.5, 0.3333, 0.3571], ["H", 0.6667, 0.6667, 0.3571], ["H", 0.8333, 0.0, 0.3571], ["H", 0.6667, 0.1667, 0.3571], ["H", 0.8333, 0.5, 0.3571], ["H", 0.0, 0.8333, 0.3571], ["H", 0.0, 0.3333, 0.3571], ["Si", 0.9992, 0.4977, 0.0004], ["Si", 0.1647, 0.833, 0.0002], ["Si", 0.0032, 0.002, 0.9997], ["Si", 0.1715, 0.336, 0.9995], ["Si", 0.3361, 0.6663, 0.001], ["Si", 0.3352, 0.1676, 0.9988], ["Si", 0.4995, 0.5016, 0.0002], ["Si", 0.6676, 0.8326, 0.9989], ["Si", 0.496, 0.9984, 0.0001], ["Si", 0.6703, 0.3347, 0.0009], ["Si", 0.8363, 0.6703, 0.999], ["Si", 0.8328, 0.1649, 0.0001], ["C", 0.167, 0.6658, 0.0136], ["C", 0.3318, 0.9998, 0.0142], ["C", 0.1694, 0.1683, 0.0139], ["C", 0.335, 0.5011, 0.0153], ["C", 0.5017, 0.8343, 0.0141], ["C", 0.5022, 0.335, 0.0136], ["C", 0.6678, 0.6671, 0.0137], ["C", 0.8342, 0.9993, 0.0137], ["C", 0.6658, 0.1654, 0.0142], ["C", 0.8354, 0.5026, 0.0142], ["C", 0.0006, 0.8347, 0.0144], ["C", 0.0008, 0.332, 0.0139], ["Si", 0.1665, 0.6663, 0.0573], ["Si", 0.3328, 0.0, 0.0573], ["Si", 0.1672, 0.1668, 0.0571], ["Si", 0.3336, 0.5, 0.0578], ["Si", 0.5005, 0.8336, 0.0574], ["Si", 0.5002, 0.3336, 0.0572], ["Si", 0.6669, 0.6668, 0.0571], ["Si", 0.8334, 0.9997, 0.0571], ["Si", 0.6662, 0.166, 0.0575], ["Si", 0.8336, 0.5008, 0.0574], ["Si", 0.9999, 0.8336, 0.0574], ["Si", 0.0002, 0.3328, 0.0573], ["C", 0.1667, 0.5, 0.0718], ["C", 0.3333, 0.8333, 0.0718], ["C", 0.1667, 1.0, 0.0718], ["C", 0.3333, 0.3333, 0.0718], ["C", 0.5, 0.6667, 0.0718], ["C", 0.5, 0.1667, 0.0718], ["C", 0.6667, 0.5, 0.0718], ["C", 0.8333, 0.8333, 0.0718], ["C", 0.6667, 1.0, 0.0718], ["C", 0.8333, 0.3333, 0.0718], ["C", 0.0, 0.6667, 0.0718], ["C", 0.0, 0.1667, 0.0718], ["Si", 0.1667, 0.5, 0.115], ["Si", 0.3333, 0.8333, 0.115], ["Si", 0.1667, 1.0, 0.115], ["Si", 0.3333, 0.3333, 0.115], ["Si", 0.5, 0.6667, 0.115], ["Si", 0.5, 0.1667, 0.115], ["Si", 0.6667, 0.5, 0.115], ["Si", 0.8333, 0.8333, 0.115], ["Si", 0.6667, 1.0, 0.115], ["Si", 0.8333, 0.3333, 0.115], ["Si", 0.0, 0.6667, 0.115], ["Si", 0.0, 0.1667, 0.115], ["C", 0.1667, 0.6667, 0.1294], ["C", 0.3333, 0.0, 0.1294], ["C", 0.1667, 0.1667, 0.1294], ["C", 0.3333, 0.5, 0.1294], ["C", 0.5, 0.8333, 0.1294], ["C", 0.5, 0.3333, 0.1294], ["C", 0.6667, 0.6667, 0.1294], ["C", 0.8333, 0.0, 0.1294], ["C", 0.6667, 0.1667, 0.1294], ["C", 0.8333, 0.5, 0.1294], ["C", 0.0, 0.8333, 0.1294], ["C", 0.0, 0.3333, 0.1294], ["Si", 0.1667, 0.6667, 0.1726], ["Si", 0.3333, 0.0, 0.1726], ["Si", 0.1667, 0.1667, 0.1726], ["Si", 0.3333, 0.5, 0.1726], ["Si", 0.5, 0.8333, 0.1726], ["Si", 0.5, 0.3333, 0.1726], ["Si", 0.6667, 0.6667, 0.1726], ["Si", 0.8333, 0.0, 0.1726], ["Si", 0.6667, 0.1667, 0.1726], ["Si", 0.8333, 0.5, 0.1726], ["Si", 0.0, 0.8333, 0.1726], ["Si", 0.0, 0.3333, 0.1726], ["C", 1.0, 0.5, 0.1868], ["C", 0.1667, 0.8333, 0.1868], ["C", 0.0, 0.0, 0.1868], ["C", 0.1667, 0.3333, 0.1868], ["C", 0.3333, 0.6667, 0.1868], ["C", 0.3333, 0.1667, 0.1868], ["C", 0.5, 0.5, 0.1868], ["C", 0.6667, 0.8333, 0.1868], ["C", 0.5, 1.0, 0.1868], ["C", 0.6667, 0.3333, 0.1868], ["C", 0.8333, 0.6667, 0.1868], ["C", 0.8333, 0.1667, 0.1868], ["Si", 1.0, 0.5, 0.2301], ["Si", 0.1667, 0.8333, 0.2301], ["Si", 0.0, 0.0, 0.2301], ["Si", 0.1667, 0.3333, 0.2301], ["Si", 0.3333, 0.6667, 0.2301], ["Si", 0.3333, 0.1667, 0.2301], ["Si", 0.5, 0.5, 0.2301], ["Si", 0.6667, 0.8333, 0.2301], ["Si", 0.5, 1.0, 0.2301], ["Si", 0.6667, 0.3333, 0.2301], ["Si", 0.8333, 0.6667, 0.2301], ["Si", 0.8333, 0.1667, 0.2301], ["C", 0.1667, 0.6667, 0.2445], ["C", 0.3333, 0.0, 0.2445], ["C", 0.1667, 0.1667, 0.2445], ["C", 0.3333, 0.5, 0.2445], ["C", 0.5, 0.8333, 0.2445], ["C", 0.5, 0.3333, 0.2445], ["C", 0.6667, 0.6667, 0.2445], ["C", 0.8333, 0.0, 0.2445], ["C", 0.6667, 0.1667, 0.2445], ["C", 0.8333, 0.5, 0.2445], ["C", 0.0, 0.8333, 0.2445], ["C", 0.0, 0.3333, 0.2445], ["H", 0.1667, 0.6667, 0.2689], ["H", 0.3333, 0.0, 0.2689], ["H", 0.1667, 0.1667, 0.2689], ["H", 0.3333, 0.5, 0.2689], ["H", 0.5, 0.8333, 0.2689], ["H", 0.5, 0.3333, 0.2689], ["H", 0.6667, 0.6667, 0.2689], ["H", 0.8333, 0.0, 0.2689], ["H", 0.6667, 0.1667, 0.2689], ["H", 0.8333, 0.5, 0.2689], ["H", 0.0, 0.8333, 0.2689], ["H", 0.0, 0.3333, 0.2689], ["O", 0.8253, 0.1603, 0.9621], ["Sc", 0.5252, 0.4783, 0.752], ["Sc", 0.6839, 0.8011, 0.8029], ["O", 0.3423, 0.6647, 0.9632], ["Sc", 0.0163, 0.5253, 0.8183], ["O", 0.0428, 0.9973, 0.8378], ["Sc", 0.0279, 0.8635, 0.9298], ["N", 0.3165, 0.9635, 0.8304], ["O", 0.8424, 0.1694, 0.6644], ["O", 0.8667, 0.9211, 0.7747], ["N", 0.9061, 0.4716, 0.8961], ["O", 0.9036, 0.5507, 0.7774], ["O", 0.6655, 0.8332, 0.9611], ["Nb", 0.6553, 0.1465, 0.7416], ["Sc", 0.2861, 0.7922, 0.9334], ["O", 0.2247, 0.5944, 0.9129], ["O", 0.5035, 0.4858, 0.6639], ["O", 0.9197, 0.1578, 0.8536], ["Nb", 0.8436, 0.3578, 0.9329], ["N", 0.495, 0.0474, 0.7783], ["O", 0.9428, 0.266, 0.9119], ["Sc", 0.188, 0.2581, 0.7624], ["N", 0.6576, 0.9844, 0.7241], ["Nb", 0.831, 0.5818, 0.8741], ["N", 0.194, 0.8639, 0.9005], ["N", 0.3319, 0.3035, 0.7202], ["O", 0.0254, 0.17, 0.7231], ["O", 0.6696, 0.181, 0.9158], ["O", 0.3435, 0.4647, 0.7732], ["Sc", 0.4054, 0.1869, 0.8089], ["O", 0.0751, 0.2435, 0.7995], ["O", 0.1032, 0.8291, 0.7708], ["Sc", 0.0912, 0.4382, 0.8864], ["O", 0.4034, 0.737, 0.842], ["N", 0.4101, 0.1723, 0.8881], ["O", 0.2572, 0.1245, 0.7774], ["O", 0.158, 0.8214, 0.6634], ["Sc", 0.1024, 0.8715, 0.818], ["O", 0.1513, 0.3127, 0.6656], ["Nb", 0.1888, 0.1793, 0.6938], ["O", 0.826, 0.3443, 0.8212], ["N", 0.4915, 0.5907, 0.9026], ["Nb", 0.84, 0.995, 0.7365], ["O", 0.6509, 0.4872, 0.7162], ["O", 0.6252, 0.4321, 0.9122], ["O", 0.4603, 0.8922, 0.9047], ["O", 0.9823, 0.4825, 0.9624], ["O", 0.2206, 0.3479, 0.8997], ["O", 0.4879, 0.1423, 0.7213], ["Sc", 0.5054, 0.2231, 0.9322], ["O", 0.5567, 0.3461, 0.7831], ["Sc", 0.3558, 0.6446, 0.7478], ["Sc", 0.7308, 0.4806, 0.8061], ["Sc", 0.3189, 0.5595, 0.8145], ["N", 0.9542, 0.6624, 0.8382], ["Sc", 0.3001, 0.9928, 0.7459], ["O", 0.6975, 0.6329, 0.7806], ["O", 0.4861, 0.9905, 0.9622], ["O", 0.3284, 0.1781, 0.6631], ["O", 0.4986, 0.0023, 0.6627], ["O", 0.4928, 0.5122, 0.9623], ["O", 0.987, 0.6738, 0.717], ["O", 0.1569, 0.827, 0.9627], ["Sc", 0.826, 0.4969, 0.6906], ["O", 0.4791, 0.753, 0.7874], ["O", 0.3134, 0.8013, 0.7263], ["N", 0.1904, 0.3518, 0.9606], ["Sc", 0.9737, 0.3168, 0.6932], ["Sc", 0.9978, 0.8381, 0.6869], ["Sc", 0.1694, 0.6623, 0.6889], ["Nb", 0.3268, 0.5064, 0.9335], ["Sc", 0.8648, 0.1853, 0.8082], ["O", 0.7964, 0.3139, 0.7175], ["O", 0.683, 0.3352, 0.9631], ["Sc", 0.5392, 0.7754, 0.8771], ["O", 0.1403, 0.4574, 0.842], ["N", 0.9974, 0.4906, 0.6668], ["Sc", 0.8871, 0.7434, 0.7556], ["O", 0.0109, 0.0071, 0.9622], ["O", 0.3392, 0.6857, 0.6644], ["Sc", 0.5051, 0.303, 0.6915], ["O", 0.3485, 0.1733, 0.9617], ["O", 0.0374, 0.0285, 0.9031], ["N", 0.8345, 0.8358, 0.718], ["O", 0.6964, 0.7811, 0.8469], ["Sc", 0.4667, 0.3911, 0.8779], ["O", 0.0198, 0.0109, 0.663], ["O", 0.6519, 0.4702, 0.8501], ["Sc", 0.1287, 0.2123, 0.8421], ["Sc", 0.0803, 0.6286, 0.753], ["Sc", 0.505, 0.8662, 0.6891], ["Sc", 0.0572, 0.179, 0.9322], ["Sc", 0.7499, 0.1433, 0.8763], ["O", 0.8243, 0.1712, 0.7637], ["Sc", 0.6682, 0.6231, 0.932], ["O", 0.19, 0.6052, 0.7885], ["O", 0.3468, 0.3211, 0.8359], ["O", 0.641, 0.8192, 0.6638], ["Sc", 0.883, 0.925, 0.872], ["O", 0.6877, 0.9885, 0.8105], ["O", 0.5107, 0.6463, 0.7249], ["Nb", 0.4816, 0.9293, 0.8129], ["O", 0.6644, 0.3371, 0.6626], ["O", 0.7289, 0.9606, 0.8957], ["N", 0.8247, 0.6649, 0.6654], ["O", 0.1435, 0.5143, 0.7245], ["Nb", 0.3602, 0.9837, 0.8771], ["N", 0.8461, 0.7345, 0.8984], ["O", 0.8411, 0.6814, 0.9616], ["Sc", 0.6472, 0.6583, 0.6896], ["O", 0.5659, 0.0396, 0.8524], ["O", 0.1614, 0.004, 0.7144], ["Sc", 0.647, 0.9862, 0.9375]]}, "definitions": "The barrier for holes is the channel's valence edge less the insulator's, and that for electrons is the insulator's conduction edge less the channel's. By our own rule, the glass's valence edge passes over one filled level for every 20 anions, which in oxides usually puts it 0.2 to 0.7 eV under the highest, and with nitrogen can put it further. Its conduction edge passes over up to as many empty levels that are spread over fewer than ten atoms.", "run_times": ["r²SCAN and HSE06 on the channel's crystal (8 atoms): 8 s on 16 vCPUs (Intel Xeon).", "melt, quench and vibrations of the glass with PET-MAD, 6 runs (102 atoms): 1,617 to 5,100 s each on 4 vCPUs (AMD EPYC).", "r²SCAN relaxation of the glass in the DFT code, 6 runs (102 atoms): 180 to 276 s each on 16 vCPUs (AMD EPYC, Intel Xeon).", "levels of the glass in the DFT code, once with HSE06 and twice with dielectric-dependent PBE0, 6 runs (102 atoms): 249 to 385 s each on 16 vCPUs (AMD EPYC, Intel Xeon).", "melt and quench of the insulator on the channel with PET-MAD, 10 runs (281 atoms): 1,028 to 2,969 s each on 16 vCPUs (AMD EPYC).", "r²SCAN relaxation of the stack in the DFT code, 10 runs (377 atoms): 143 to 460 s each on 16 vCPUs (AMD EPYC, Intel Xeon)."]}